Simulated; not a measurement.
{"formula": "Pt2AuZn3", "space_group": "P4/mmm", "property": "Mössbauer parameters", "of": {"nucleus": "197Au"}, "method": {"name": "r²SCAN", "program": "dft", "known_error": "Those of linear gold(I) were 11 to 38% too small, and those of square-planar gold(III) up to 1.9 mm/s off, most of all where the measured one is near zero."}, "notes": ["Spin–orbit coupling is left out, which can move the gradients at and beside Pt and Au. In our tests it moved some heavy elements' by next to nothing, and Bi's in Bi₂Se₃ by over half."], "structure": {"cell": {"a": 2.865, "c": 10.721}, "sites": [["Pt", "2g", 0, 0, 0.3377], ["Au", "1a", 0, 0, 0], ["Zn", "1d", 0.5, 0.5, 0.5], ["Zn", "2h", 0.5, 0.5, 0.1797]], "relaxed_in": "r²SCAN", "starting_structure": "a calculated one from the Alexandria database"}, "values": {"sites": {"Au": {"isomer_shift_mm_per_s": null, "quadrupole_splitting_mm_per_s": 1.17, "Vzz_1e21_V_per_m2": 11.1, "asymmetry": 0, "Vzz_axis": "along c"}}}, "ground_state": {"method": "r²SCAN", "program": "dft", "energy_above_hull_meV_per_atom": 8, "magnetic_order": "none"}, "notes_on_the_results": {"notes": ["The parameters are for atoms at rest. Velocities are for the γ ray of 77.3 keV. The splitting has the sign of eQVzz, for the ground level's tabulated quadrupole moment Q of +547 mb (Stone, IAEA, INDC(NDS)-0833, 2021).", "At Au the isomer shift comes out as +1.76 mm/s.", "By Löwdin's projections in the DFT code, Au's d orbitals hold 9.77 electrons, and dxy + dx²−y² − (dxz + dyz)/2 − dz² is −0.02, with z along the axis of Vzz. These counts move charge from anions to cations, so they compare only between sites with like neighbours, and to about 0.03 electron. A positive imbalance makes Vzz more positive, but uneven p orbitals, which aren't counted, often outweigh it.", "The isomer shift is against a source in Pt, from the density at the nucleus by a straight line that is fitted to the measured shifts of 12 sites. It misses those by nearly a fifth of their range, so the shift isn't given as a value."]}, "run_times": {"this_property": ["r²SCAN single point with electric field gradients (6 atoms, 4,410 k-points): 56 s on 4 vCPUs (Intel Xeon).", "r²SCAN single point with electric field gradients on a coarser k-mesh as a check (6 atoms, 2,048 k-points): 11 s on 4 vCPUs (Intel Xeon).", "r²SCAN single point (6 atoms, 972 k-points): 19 s on 4 vCPUs (AMD EPYC).", "Together these used 5.7 vCPU-minutes."]}}